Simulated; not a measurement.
{"formula": "B8O", "space_group": "Cm", "property": "infrared spectrum", "method": {"name": "r²SCAN, from the harmonic vibrations at Γ and the Born charges", "program": "dft", "known_error": "In our tests of r²SCAN on 200 measured infrared and Raman lines of 41 crystals, half of the frequencies were within 1.6% and nine in ten within 7%, soft ones worst, but no intensity was compared with a measurement."}, "notes": ["By symmetry, the optical modes are 44A′ + 34A″, seen in both Raman and infrared spectra.", "Only a few kinds of bond are examined in naming a mode's motion, so it may also stretch others.", "The lines are at their harmonic, transverse frequencies. Stability away from Γ wasn't calculated. Intensities are areas, averaged over directions and for a mole of the formula as it's written. A relative one has the largest as 100. Brackets give the direction of the field that is absorbed. Only the main shares of the kinetic energy are given.", "The remaining notes are on the crystal's structure and ground state.", "The gap in r²SCAN is typically 20 to 30% too narrow, by our tests."], "values": {"infrared_active_lines": 78, "strongest_line_cm-1": 1090, "its_intensity_km_per_mol": 670, "total_intensity_km_per_mol": 2203, "highest_polar_longitudinal_frequency_cm-1": 1172, "lines": [{"frequency_cm-1": 249, "symmetry": "A″ (∥ b)", "relative_intensity": 0, "raman_active": true, "kinetic_energy": "B 89%"}, {"frequency_cm-1": 284, "symmetry": "A′ (⊥ b)", "relative_intensity": 0, "raman_active": true, "kinetic_energy": "B 73%, O 27%"}, {"frequency_cm-1": 291, "symmetry": "A′ (⊥ b)", "relative_intensity": 0, "raman_active": true, "kinetic_energy": "B 60%, O 40%"}, {"frequency_cm-1": 371, "symmetry": "A′ (⊥ b)", "relative_intensity": 0, "raman_active": true, "kinetic_energy": "O 71%, B 29%"}, {"frequency_cm-1": 404, "symmetry": "A′ (⊥ b)", "relative_intensity": 2, "raman_active": true, "kinetic_energy": "O 73%, B 27%"}, {"frequency_cm-1": 409, "symmetry": "A″ (∥ b)", "relative_intensity": 0, "raman_active": true, "kinetic_energy": "B 87%"}, {"frequency_cm-1": 445, "symmetry": "A′ (⊥ b)", "relative_intensity": 0, "raman_active": true, "kinetic_energy": "B 77%, O 23%"}, {"frequency_cm-1": 490, "symmetry": "A″ (∥ b)", "relative_intensity": 1, "raman_active": true, "kinetic_energy": "B 86%"}, {"frequency_cm-1": 500, "symmetry": "A″ (∥ b)", "relative_intensity": 5, "raman_active": true, "kinetic_energy": "B 82%, O 18%"}, {"frequency_cm-1": 502, "symmetry": "A′ (⊥ b)", "relative_intensity": 0, "raman_active": true, "kinetic_energy": "B 70%, O 30%"}, {"frequency_cm-1": 510, "symmetry": "A′ (⊥ b)", "relative_intensity": 0, "raman_active": true, "kinetic_energy": "B 74%, O 26%"}, {"frequency_cm-1": 521, "symmetry": "A″ (∥ b)", "relative_intensity": 0, "raman_active": true, "kinetic_energy": "B 99%", "motion": "turns B₃O groups"}, {"frequency_cm-1": 541, "symmetry": "A″ (∥ b)", "relative_intensity": 0, "raman_active": true, "kinetic_energy": "B 100%"}, {"frequency_cm-1": 543, "symmetry": "A″ (∥ b)", "relative_intensity": 0, "raman_active": true, "kinetic_energy": "B 98%"}, {"frequency_cm-1": 544, "symmetry": "A′ (⊥ b)", "relative_intensity": 0, "raman_active": true, "kinetic_energy": "B 90%"}, {"frequency_cm-1": 548, "symmetry": "A′ (⊥ b)", "relative_intensity": 0, "raman_active": true, "kinetic_energy": "B 89%"}, {"frequency_cm-1": 555, "symmetry": "A″ (∥ b)", "relative_intensity": 0, "raman_active": true, "kinetic_energy": "B 96%"}, {"frequency_cm-1": 557, "symmetry": "A″ (∥ b)", "relative_intensity": 0, "raman_active": true, "kinetic_energy": "B 96%"}, {"frequency_cm-1": 560, "symmetry": "A′ (⊥ b)", "relative_intensity": 0, "raman_active": true, "kinetic_energy": "B 79%, O 21%"}, {"frequency_cm-1": 572, "symmetry": "A″ (∥ b)", "relative_intensity": 0, "raman_active": true, "kinetic_energy": "B 91%"}, {"frequency_cm-1": 583, "symmetry": "A′ (⊥ b)", "relative_intensity": 2, "raman_active": true, "kinetic_energy": "B 81%, O 19%"}, {"frequency_cm-1": 593, "symmetry": "A′ (⊥ b)", "relative_intensity": 1, "raman_active": true, "kinetic_energy": "B 94%"}, {"frequency_cm-1": 603, "symmetry": "A″ (∥ b)", "relative_intensity": 0, "raman_active": true, "kinetic_energy": "B 97%"}, {"frequency_cm-1": 606, "symmetry": "A″ (∥ b)", "relative_intensity": 0, "raman_active": true, "kinetic_energy": "B 93%"}, {"frequency_cm-1": 609, "symmetry": "A′ (⊥ b)", "relative_intensity": 0, "raman_active": true, "kinetic_energy": "B 88%"}, {"frequency_cm-1": 629, "symmetry": "A″ (∥ b)", "relative_intensity": 0, "raman_active": true, "kinetic_energy": "B 99%"}, {"frequency_cm-1": 633, "symmetry": "A′ (⊥ b)", "relative_intensity": 3, "raman_active": true, "kinetic_energy": "B 93%"}, {"frequency_cm-1": 652, "symmetry": "A′ (⊥ b)", "relative_intensity": 0, "raman_active": true, "kinetic_energy": "B 88%"}, {"frequency_cm-1": 661, "symmetry": "A′ (⊥ b)", "relative_intensity": 0, "raman_active": true, "kinetic_energy": "B 94%"}, {"frequency_cm-1": 697, "symmetry": "A″ (∥ b)", "relative_intensity": 1, "raman_active": true, "kinetic_energy": "B 97%"}, {"frequency_cm-1": 706, "symmetry": "A′ (⊥ b)", "relative_intensity": 0, "raman_active": true, "kinetic_energy": "B 94%"}, {"frequency_cm-1": 712, "symmetry": "A″ (∥ b)", "relative_intensity": 3, "raman_active": true, "kinetic_energy": "B 79%, O 21%"}, {"frequency_cm-1": 717, "symmetry": "A″ (∥ b)", "relative_intensity": 0, "raman_active": true, "kinetic_energy": "B 86%"}, {"frequency_cm-1": 724, "symmetry": "A′ (⊥ b)", "relative_intensity": 0, "raman_active": true, "kinetic_energy": "B 97%", "motion": "stretches B–B"}, {"frequency_cm-1": 731, "symmetry": "A′ (⊥ b)", "relative_intensity": 0, "raman_active": true, "kinetic_energy": "B 94%"}, {"frequency_cm-1": 752, "symmetry": "A″ (∥ b)", "relative_intensity": 1, "raman_active": true, "kinetic_energy": "B 99%"}, {"frequency_cm-1": 757, "symmetry": "A″ (∥ b)", "relative_intensity": 0, "raman_active": true, "kinetic_energy": "B 98%", "motion": "stretches B–B"}, {"frequency_cm-1": 762, "symmetry": "A′ (⊥ b)", "relative_intensity": 1, "raman_active": true, "kinetic_energy": "B 98%", "motion": "stretches B–B"}, {"frequency_cm-1": 762, "symmetry": "A′ (⊥ b)", "relative_intensity": 0, "raman_active": true, "kinetic_energy": "B 99%"}, {"frequency_cm-1": 770, "symmetry": "A′ (⊥ b)", "relative_intensity": 0, "raman_active": true, "kinetic_energy": "B 98%", "motion": "stretches B–B"}, {"frequency_cm-1": 770, "symmetry": "A″ (∥ b)", "relative_intensity": 0, "raman_active": true, "kinetic_energy": "B 98%", "motion": "stretches B–B"}, {"frequency_cm-1": 781, "symmetry": "A′ (⊥ b)", "relative_intensity": 0, "raman_active": true, "kinetic_energy": "B 98%", "motion": "stretches B–B"}, {"frequency_cm-1": 787, "symmetry": "A′ (⊥ b)", "relative_intensity": 0, "raman_active": true, "kinetic_energy": "B 98%", "motion": "stretches B–B"}, {"frequency_cm-1": 798, "symmetry": "A″ (∥ b)", "relative_intensity": 0, "raman_active": true, "kinetic_energy": "B 99%", "motion": "stretches B–B"}, {"frequency_cm-1": 805, "symmetry": "A′ (⊥ b)", "relative_intensity": 0, "raman_active": true, "kinetic_energy": "B 98%", "motion": "stretches B–B"}, {"frequency_cm-1": 806, "symmetry": "A″ (∥ b)", "relative_intensity": 0, "raman_active": true, "kinetic_energy": "B 100%", "motion": "stretches B–B"}, {"frequency_cm-1": 816, "symmetry": "A″ (∥ b)", "relative_intensity": 2, "raman_active": true, "kinetic_energy": "B 100%"}, {"frequency_cm-1": 820, "symmetry": "A′ (⊥ b)", "relative_intensity": 4, "raman_active": true, "kinetic_energy": "B 99%", "motion": "stretches B–B"}, {"frequency_cm-1": 822, "symmetry": "A″ (∥ b)", "relative_intensity": 0, "raman_active": true, "kinetic_energy": "B 92%"}, {"frequency_cm-1": 822, "symmetry": "A′ (⊥ b)", "relative_intensity": 1, "raman_active": true, "kinetic_energy": "B 98%", "motion": "stretches B–B"}, {"frequency_cm-1": 837, "symmetry": "A″ (∥ b)", "relative_intensity": 0, "raman_active": true, "kinetic_energy": "B 92%", "motion": "stretches B–B"}, {"frequency_cm-1": 849, "symmetry": "A′ (⊥ b)", "relative_intensity": 1, "raman_active": true, "kinetic_energy": "B 100%", "motion": "stretches B–B"}, {"frequency_cm-1": 855, "symmetry": "A′ (⊥ b)", "relative_intensity": 0, "raman_active": true, "kinetic_energy": "B 87%", "motion": "stretches B–B"}, {"frequency_cm-1": 863, "symmetry": "A″ (∥ b)", "relative_intensity": 0, "raman_active": true, "kinetic_energy": "B 87%", "motion": "stretches B–B"}, {"frequency_cm-1": 872, "symmetry": "A″ (∥ b)", "relative_intensity": 0, "raman_active": true, "kinetic_energy": "B 99%", "motion": "stretches B–B"}, {"frequency_cm-1": 880, "symmetry": "A′ (⊥ b)", "relative_intensity": 3, "raman_active": true, "kinetic_energy": "B 84%, O 16%"}, {"frequency_cm-1": 882, "symmetry": "A′ (⊥ b)", "relative_intensity": 3, "raman_active": true, "kinetic_energy": "B 90%", "motion": "stretches B–B"}, {"frequency_cm-1": 896, "symmetry": "A″ (∥ b)", "relative_intensity": 5, "raman_active": true, "kinetic_energy": "B 96%", "motion": "stretches B–B"}, {"frequency_cm-1": 902, "symmetry": "A′ (⊥ b)", "relative_intensity": 0, "raman_active": true, "kinetic_energy": "B 96%", "motion": "stretches B–B"}, {"frequency_cm-1": 903, "symmetry": "A″ (∥ b)", "relative_intensity": 4, "raman_active": true, "kinetic_energy": "B 75%, O 25%"}, {"frequency_cm-1": 919, "symmetry": "A′ (⊥ b)", "relative_intensity": 0, "raman_active": true, "kinetic_energy": "B 97%", "motion": "stretches B–B"}, {"frequency_cm-1": 919, "symmetry": "A″ (∥ b)", "relative_intensity": 0, "raman_active": true, "kinetic_energy": "B 95%", "motion": "bends B₃O groups"}, {"frequency_cm-1": 935, "symmetry": "A′ (⊥ b)", "relative_intensity": 2, "raman_active": true, "kinetic_energy": "B 96%", "motion": "stretches B–B"}, {"frequency_cm-1": 1041, "symmetry": "A′ (⊥ b)", "relative_intensity": 29, "raman_active": true, "kinetic_energy": "B 74%, O 26%", "motion": "stretches B–O antisymmetrically"}, {"frequency_cm-1": 1055, "symmetry": "A″ (∥ b)", "relative_intensity": 56, "raman_active": true, "kinetic_energy": "B 74%, O 26%", "motion": "stretches B–O antisymmetrically"}, {"frequency_cm-1": 1070, "symmetry": "A′ (⊥ b)", "relative_intensity": 2, "raman_active": true, "kinetic_energy": "B 97%", "motion": "stretches B–O"}, {"frequency_cm-1": 1089, "symmetry": "A″ (∥ b)", "relative_intensity": 33, "raman_active": true, "kinetic_energy": "B 70%, O 30%", "motion": "stretches B–O antisymmetrically"}, {"frequency_cm-1": 1090, "symmetry": "A′ (⊥ b)", "relative_intensity": 100, "raman_active": true, "kinetic_energy": "B 73%, O 27%", "motion": "stretches B–O antisymmetrically"}, {"frequency_cm-1": 1107, "symmetry": "A″ (∥ b)", "relative_intensity": 42, "raman_active": true, "kinetic_energy": "B 72%, O 28%", "motion": "stretches B–O antisymmetrically"}, {"frequency_cm-1": 1118, "symmetry": "A′ (⊥ b)", "relative_intensity": 0, "raman_active": true, "kinetic_energy": "B 99%", "motion": "stretches B–B"}, {"frequency_cm-1": 1120, "symmetry": "A′ (⊥ b)", "relative_intensity": 0, "raman_active": true, "kinetic_energy": "B 94%", "motion": "stretches B–B"}, {"frequency_cm-1": 1125, "symmetry": "A″ (∥ b)", "relative_intensity": 0, "raman_active": true, "kinetic_energy": "B 99%", "motion": "stretches B–B"}, {"frequency_cm-1": 1135, "symmetry": "A′ (⊥ b)", "relative_intensity": 0, "raman_active": true, "kinetic_energy": "B 98%", "motion": "stretches B–B"}, {"frequency_cm-1": 1136, "symmetry": "A″ (∥ b)", "relative_intensity": 1, "raman_active": true, "kinetic_energy": "B 98%", "motion": "stretches B–B"}, {"frequency_cm-1": 1142, "symmetry": "A′ (⊥ b)", "relative_intensity": 7, "raman_active": true, "kinetic_energy": "B 93%", "motion": "stretches B–O"}, {"frequency_cm-1": 1151, "symmetry": "A′ (⊥ b)", "relative_intensity": 0, "raman_active": true, "kinetic_energy": "B 94%", "motion": "stretches B–B"}, {"frequency_cm-1": 1165, "symmetry": "A′ (⊥ b)", "relative_intensity": 0, "raman_active": true, "kinetic_energy": "B 85%", "motion": "stretches B–B"}, {"frequency_cm-1": 1172, "symmetry": "A′ (⊥ b)", "relative_intensity": 0, "raman_active": true, "kinetic_energy": "B 99%", "motion": "stretches B–B"}]}, "structure": {"cell": {"a": 8.77, "b": 5.301, "c": 9.117, "beta": 110.2}, "sites": [["B", "2a", 0, 0, 0], ["B", "2a", 0.0739, 0, 0.655], ["B", "2a", 0.2031, 0, 0.9864], ["B", "2a", 0.3724, 0, 0.1438], ["B", "2a", 0.4973, 0, 0.4758], ["B", "2a", 0.5792, 0, 0.1527], ["B", "2a", 0.7053, 0, 0.4829], ["B", "2a", 0.8664, 0, 0.6534], ["B", "4b", 0.0023, 0.2204, 0.2065], ["B", "4b", 0.0751, 0.2609, 0.9216], ["B", "4b", 0.0768, 0.2349, 0.4134], ["B", "4b", 0.2022, 0.1659, 0.8186], ["B", "4b", 0.2068, 0.3305, 0.3138], ["B", "4b", 0.3672, 0.3344, 0.8245], ["B", "4b", 0.3714, 0.1698, 0.3094], ["B", "4b", 0.4949, 0.2373, 0.7179], ["O", "2a", 0.1029, 0, 0.5047], ["O", "2a", 0.4654, 0, 0.6264], ["O", "2a", 0.6107, 0, 0.0067]], "relaxed_in": "r²SCAN", "starting_structure": "a calculated one from the Materials Project"}, "ground_state": {"method": "r²SCAN", "program": "dft", "energy_above_hull_meV_per_atom": 20, "magnetic_order": "none"}, "notes_on_the_results": {"notes": ["The Born charges, as means over directions and each element's atoms, are 0.25 for B and −2.00 for O. A line's dipole needn't follow from the mean Born charges, since their principal values run from −0.66 to 2.18 for B and from −2.97 to −0.54 for O."]}, "run_times": {"this_property": ["r²SCAN DFPT Γ-point phonons, permittivity and Born charges with their ground state (27 atoms, 75 k-points, further k-points of its own for the field's response): 65 s on 16 vCPUs (AMD EPYC)."]}}